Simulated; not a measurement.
{"formula": "LaCoTeO6", "space_group": "P312", "property": "piezoelectric response", "method": {"name": "r²SCAN+U (U = 2.3 eV on Co), from the Berry phases and stresses of strained cells, the Born charges and the vibrations at Γ, at 0 K", "program": "dft", "known_error": "In our tests of r²SCAN on three crystals like wurtzite, d₃₃ was 2 to 20% from the measured one, and a soft crystal's coefficients, or those whose electrons' and atoms' parts largely cancel, can be much further off."}, "notes": ["The coefficients are the independent ones of one domain, in Voigt's notation, with x along a and y in the plane of a and b. e is for a held strain, and d for a free crystal. Both change sign in the inverted crystal.", "The values leave out spin–orbit coupling.", "The remaining notes are on the crystal's structure and ground state.", "In a compound of low-spin Fe, Co or Ni without moments, the gap in r²SCAN+U can be too wide as well as too narrow."], "values": {"largest_longitudinal_e_C_per_m2": 0.41, "largest_longitudinal_d_pC_per_N": 4.3, "largest_shear_d_pC_per_N": 10.2, "size_of_hydrostatic_d_pC_per_N": 0.0, "largest_longitudinal_g_mV_m_per_N": 33.5, "largest_thickness_coupling_k2_percent": 0.5, "largest_shear_thickness_coupling_k2_percent": 3.1, "largest_clamped_film_e31f_C_per_m2": 0.76, "largest_harvesting_figure_GPa": 4.7, "e_C_per_m2": {"e14": -0.27, "e22": -0.41}, "d_pC_per_N": {"d14": -8.0, "d22": -4.3}, "elastic_constants_GPa": {"C11": 273, "C12": 127, "C13": 103, "C33": 208, "C44": 62.6, "C15": -26.8}}, "structure": {"cell": {"a": 5.055, "c": 5.265}, "sites": [["La", "1a", 0, 0, 0], ["Co", "1d", "1/3", "2/3", 0.5], ["Te", "1f", "2/3", "1/3", 0.5], ["O", "6l", 0.0017, 0.3734, 0.7042]], "relaxed_in": "r²SCAN+U (U = 2.3 eV on Co)", "starting_structure": "a calculated one from the Alexandria database"}, "ground_state": {"method": "r²SCAN+U", "program": "dft", "energy_above_hull_meV_per_atom": 0, "magnetic_order": "none"}, "notes_on_the_results": {"notes": ["The longitudinal e is largest in size along the lattice's [1 −1 0], at −0.41 C/m². Of that, +0.07 comes from the electrons with the atoms held, and −0.48 from the atoms' shifts, to which the vibration at 119 cm⁻¹ (66% La, 14% O and 14% Te, by kinetic energy) gives −0.25.", "A plate's most nearly longitudinal thickness vibration has a coupling k² of up to 0.5%, with the plate's normal along the lattice's [1 −1 0]. Along it, the static permittivity with the cell held is 13.9, and the stiffness against stretching is 273 GPa. A shear thickness vibration's k² is up to 3.1%, with the normal along (x, y, z) = (−0.88, 0.00, 0.47). Its motion is along (x, y, z) = (0.00, 1.00, 0.00), with an e of 0.43 C/m² in size and a stiffness at zero field of 48.4 GPa. The static permittivity along that normal is 13.6.", "In a film that its substrate holds in the plane, the transverse coefficient e₃₁,f, which is the charge on its faces for a stretch in the plane, is up to 0.76 C/m² in size, with the film's normal along the lattice's [1 −1 0]. With that normal, e₃₁,f is +0.76 C/m² for a stretch along (x, y, z) = (0.45, 0.77, −0.46), against 0.00 for one across that. Of the +0.76, −0.11 comes from the electrons with the atoms held, and +0.87 from the atoms' shifts, to which the vibration at 495 cm⁻¹ (71% O and 26% Co, by kinetic energy) gives +0.47. The harvesting figure e₃₁,f²/ε is up to 4.7 GPa, with the normal along the lattice's [1 −1 0], where the film's relative permittivity is 13.9.", "In size, the largest longitudinal d is 4.3 pC/N, along the lattice's [1 −1 0]. The largest voltage coefficient g of a plate with electrodes on its faces, which is d over the free crystal's permittivity, both along its normal, is 33.5 mV m/N, along the lattice's [1 −1 0]. The largest shear coefficient of any cut is 10.2 pC/N in size, with the field along (x, y, z) = (−0.93, 0.00, 0.37), and the shear in a plane that contains the field. The crystal isn't polar, so an equal pressure on all sides gives no polarisation."]}, "run_times": {"this_property": ["r²SCAN+U DFPT Γ-point phonons, permittivity and Born charges with their ground state (9 atoms, 96 k-points, further k-points of its own for the field's response): 19 s on 16 vCPUs (AMD EPYC).", "r²SCAN+U single point with Berry-phase polarisation, 5 runs (9 atoms, 5×5×5 k-mesh): 10 to 16 s each on 4 vCPUs (AMD EPYC), summing to 69 s.", "Together these used 9.7 vCPU-minutes."]}}